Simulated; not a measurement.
{"formula": "La3Cu2Al2", "space_group": "Immm", "property": "relaxed structure and formation energy", "method": {"name": "r²SCAN", "program": "dft", "known_error": "On alloys and other crystals with few anions or none in our tests, it missed measured formation enthalpies by 0.05 eV per atom and volumes by 1.5% on average. Its competing phases and elements may have used any of our builds. Put on one zero, their energies agreed within 0.13 meV per atom in nine of ten, but about one magnetic run in fifty ended in another state."}, "notes": ["A learned potential took the relaxation's first steps, and DFT finished it. No distortion of lower symmetry was looked for, except any that an order of spins or orbitals brings, so the crystal may be unstable against one.", "The hull is built from a list of measured and predicted phases of these elements, in the same method. Most of those were relaxed by a learned potential and then loosely by DFT, which in a few left the potential's cell as it was.", "In our tests the cohesive energies of 22 transition metals missed by 0.4 eV per atom on average, and a compound carries its elements' errors in proportion.", "The states at the Fermi level are averaged over about 0.1 eV.", "A label such as La1 counts that element's sites, in the structure's order.", "The formation energy is relative to double hcp La, fcc Cu and fcc Al.", "Our list of phases has no other structure of this formula, so none was compared."], "structure": {"cell": {"a": 3.832, "b": 4.554, "c": 20.001}, "sites": [["La", "2a", 0, 0, 0], ["La", "4j", 0.5, 0, 0.3116], ["Cu", "4i", 0, 0, 0.4352], ["Al", "4j", 0.5, 0, 0.1324]], "relaxed_in": "r²SCAN", "before_relaxation": {"source": "a calculated one from the Alexandria database", "space_group": "Immm", "cell": {"a": 3.8, "b": 4.549, "c": 20.098}, "sites": [["La", "2a", 0, 0, 0], ["La", "4j", 0.5, 0, 0.31], ["Cu", "4i", 0, 0, 0.4348], ["Al", "4j", 0.5, 0, 0.1326]]}}, "values": {"formation_energy_eV_per_atom": -0.271, "energy_above_hull_meV_per_atom": 79, "cohesive_energy_eV_per_atom": 4.09, "band_gap_eV": 0.0, "states_at_fermi_level_per_eV_per_atom": 0.7, "unenhanced_sommerfeld_coefficient_mJ_per_K2_per_mol_of_atoms": 1.65, "density_g_per_cm3": 5.69, "volume_Å3_per_atom": 24.93, "magnetic_order": "none", "dimensions_of_bonding": 3, "is_polar": false, "nearest_neighbours_Å": {"Cu–Cu": 2.59, "Cu–Al": 2.65, "La–Cu": 3.13}, "neighbours": {"La1": "8 Cu at 3.25 Å, 4 Al at 3.27 Å and 2 La at 3.83 Å", "La2": "2 Cu at 3.13 Å, 5 Al (4 at 3.18 and 1 at 3.58 Å) and 6 La (2 at 3.83 and 4 at 3.86 Å)", "Cu": "1 Cu at 2.59 Å, 2 Al at 2.65 Å and 6 La (2 at 3.13 and 4 at 3.25 Å)", "Al": "2 Cu at 2.65 Å (119° apart) and 7 La (4 at 3.18, 2 at 3.27 and 1 at 3.58 Å)"}, "shortest_distances_of_other_pairs_Å": {"Al–Al": 3.83}, "lowest_mixture_of_other_formulas": [{"formula": "LaAl", "space_group": "Cmcm", "share_of_atoms": 0.571, "formation_energy_eV_per_atom": -0.466, "structure_is_from": "the Materials Project"}, {"formula": "LaCu2", "space_group": "P6/mmm", "share_of_atoms": 0.429, "formation_energy_eV_per_atom": -0.195, "structure_is_from": "the Materials Project"}], "energy_above_that_mixture_meV_per_atom": 79}, "notes_on_the_results": {"notes": ["No lower state came from starting with parallel or opposed spins. The first, coarse run had moments, which died in the relaxation."]}, "run_times": {"relaxation_and_ground_state": ["The learned potential PET-MAD, first guess at the structure, which DFT may not use (7 atoms): 14 s on 4 vCPUs (AMD EPYC).", "r²SCAN single point, 8 runs (7 atoms): from 8 s (200 k-points, light settings) to 19 s (200 k-points, spin-polarised, light settings) on 4 vCPUs (AMD EPYC), summing to 2.0 min.", "r²SCAN single point, 4 runs (14 atoms, spin-polarised, light settings): from 15 s (96 k-points) to 26 s (100 k-points) on 16 vCPUs (AMD EPYC), summing to 76 s.", "r²SCAN relaxation, 2 runs (7 atoms, 243 k-points, spin-polarised, 7 steps): 18 to 23 s each on 16 vCPUs (AMD EPYC).", "r²SCAN single point with band energies (7 atoms, 240 k-points, bands at 239 k-points): 11 s on 16 vCPUs (AMD EPYC).", "Together these used 43 vCPU-minutes."]}}